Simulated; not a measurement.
{"formula": "CsUTe2Cl", "space_group": "P2_1/m", "property": "effective masses", "method": {"name": "r²SCAN+rVV10 without spin–orbit coupling or phonons, as the bare bands' conductivity masses, averaged over each edge's carriers at 300 K", "program": "The DFT code and BoltzTraP2 26.3.1"}, "notes": ["A carrier's mass is the harmonic mean over directions.", "The distance to the next band is the least at one k-point, among the states within 0.1 eV of the edge.", "Spin–orbit coupling splits a degenerate valence top, and can make the holes' density-of-states mass lighter.", "The moments are held in their order, which a real crystal may have lost at 300 K. Another order, even of nearly the same energy, can halve or double a heavy mass.", "Values are capped at 50 mₑ. A heavier mass is only rough, and the interpolation's noise can make it far too light.", "In reality an actinide's 5f bands are much changed by spin–orbit coupling and by correlation, which are left out, so the figures for any edge that is made of them are only a rough guide.", "The remaining notes are on the crystal's structure and ground state.", "A partly filled 5f shell has several states in r²SCAN, and a calculation can end in one that is up to 0.1 eV per atom above the lowest, with another gap and another ranking of the magnetic orders.", "The ground state's moments on uranium are the spins alone, without the orbital moments that spin–orbit coupling brings. The real moments on uranium, and their order, may be quite different, or they may vanish.", "r²SCAN+rVV10 can choose the wrong magnetic order, or give one to a crystal that really has none."], "caution": "Some of these results are doubtful; see the notes after them.", "structure": {"cell": {"a": 9.509, "b": 4.529, "c": 9.631, "beta": 108.38}, "sites": [["Cs", "2e", 0.1751, 0.25, 0.2932], ["U", "2e", 0.351, 0.25, 0.8091], ["Te", "2e", 0.5977, 0.25, 0.3752], ["Te", "2e", 0.6958, 0.25, 0.9889], ["Cl", "2e", 0.0678, 0.25, 0.6614]], "relaxed_in": "r²SCAN+rVV10", "starting_structure": "a calculated one from the Alexandria database"}, "values": {"electron_mass_mₑ": 8.0, "electron_masses_by_direction_mₑ": {"along b": 2.9, "along [101]": 31, "along [10−1]": "over 50"}, "electron_density_of_states_mass_mₑ": 9.0, "effective_density_of_conduction_states_at_300_K_per_cm3": 6.7e+20, "distance_to_the_next_conduction_band_of_its_spin_eV": 0.0, "hole_mass_mₑ": 9.1, "hole_masses_by_direction_mₑ": {"along b": 3.1, "along [101]": "over 50", "at 2° from [10−1]": "over 50"}, "hole_density_of_states_mass_mₑ": 9.4, "effective_density_of_valence_states_at_300_K_per_cm3": 7.2e+20, "distance_to_the_next_valence_band_of_its_spin_eV": 0.0}, "ground_state": {"method": "r²SCAN+rVV10", "program": "dft", "energy_above_hull_meV_per_atom": 76, "magnetic_order": "antiferromagnetic"}, "notes_on_the_results": {"notes": ["Electrons: 2.91 mₑ along b, 31.2 along [101] and 2100 along [10−1], with a harmonic mean of 7.98. Their density-of-states mass, with all bands and valleys, is 8.96 mₑ. At the edge's own wavevector, the next band of its spin lies 0.06 eV higher. Among the states within 0.1 eV of the edge, that vertical distance falls to zero.", "Holes: 3.14 mₑ along b, 100 along [101] and 1600 at 2° from [10−1], with a harmonic mean of 9.14. Their density-of-states mass, with all bands and valleys, is 9.41 mₑ. Two bands of one spin meet at the edge, to within 5 meV.", "The gap of these bands, 0.61 eV, is well under HSE06's, 1.54, so their edges may be other states than the real ones, or have other shapes.", "The magnetic cell is twice as large as the crystal's primitive cell. That folds the bands, so the next band can be the same one, brought from another wavevector.", "A check of the slopes at some points suggests that the interpolation makes the electrons about 7% too light.", "The remaining notes are on the crystal's structure and ground state.", "The crystal's relaxation moved far from the starting structure.", "r²SCAN puts the filled 5f levels of uranium too high and the empty ones too low, so the real gap may be much wider than r²SCAN's. Spin–orbit coupling, which is left out, splits the 5f bands of uranium, and may change the band gap markedly."], "on_the_method": {"known_error": "We have no test on magnets or on bands as narrow as its electrons' and holes', whose masses depend strongly on the functional, and whose real carriers often hop as small polarons."}}, "run_times": {"this_property": ["r²SCAN+rVV10 single point with band energies, 6 runs (20 atoms, 48 k-points, spin-polarised): from 6.0 min (bands at 25 k-points) to 21 min (bands at 182 k-points) on 16 vCPUs, summing to 92 min.", "BoltzTraP2, band interpolation and Boltzmann transport (20 atoms, 22 bands, 342 irreducible k-points): 3 s on 4 vCPUs (AMD EPYC).", "Together these used 25 vCPU-hours."]}}